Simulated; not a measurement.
{"formula": "NiCoS4", "space_group": "P2/m", "property": "orbital make-up of the electronic states", "method": {"name": "r²SCAN+rVV10, with Löwdin's projections of the states", "program": "our DFT code", "known_error": "In our tests on 61 crystals, our DFT code and VASP agreed within 0.05 eV on a centre and 1 point on a share nine times in ten, but another choice of orbitals often changes a share by 10 to 60% of itself, and typically moves a centre by 0.1 eV, or by 0.3 for an early metal's d and 0.7 for a metal's p."}, "notes": ["Our DFT code projects the states on free atoms' orbitals, made orthogonal by Löwdin's method, and our own script averages over energy, so counts and shares are approximate.", "A shell's centre is the mean energy of the middle 80% of its filled states, over all its element's atoms, and its marks are the means around their 10% and 90% points. Its count includes its share of the bonds, so a formally empty shell has one too.", "Energies are from the Fermi level, and states are counted down to −12 eV, or −17 for S 3p. A shell may have gaps between its marks, so its centre is a mean and needn't be a level. Weight in a distant band can pull a mark far out, and the centre too.", "Densities of states are of both spins, and are converged to about 5%, except beside narrow peaks and in dips. Those at the Fermi level are averaged over about 0.1 eV, so beside a steep edge they take in its tail.", "The rest of the states lies in shells that aren't named, such as most elements' outer s, or in no orbital, as between the atoms. Most metals' empty p shells aren't projected on, so their neighbours' counts and shares take in part of that weight."], "caution": "The crystal's structure or ground state is in some doubt; see the notes after the results.", "values": {"filled_shells": {"Ni 3d": {"electrons_per_atom": 8.5, "centre_eV": -2.89, "lower_mark_eV": -4.9, "upper_mark_eV": -1.5}, "Co 3d": {"electrons_per_atom": 7.6, "centre_eV": -1.93, "lower_mark_eV": -4.4, "upper_mark_eV": -0.6}, "S 3p": {"electrons_per_atom": 4.4, "centre_eV": -3.67, "lower_mark_eV": -6.2, "upper_mark_eV": -0.8}}, "states_at_the_fermi_level_per_eV_per_atom": 0.26, "mean_states_per_eV_per_atom_in_ranges_from_the_fermi_level": {"−1.5 to 0 eV": 0.91, "−0.3 to 0 eV": 0.41, "0 to 0.3 eV": 0.23, "0 to 1.5 eV": 0.39}, "shares_at_the_fermi_level_percent": {"S 3p": 62, "Co 3d": 24, "Ni 3d": 9, "the rest": 5}, "states_at_the_fermi_level_per_eV_per_atom_of_its_element": {"Ni 3d": 0.15, "Co 3d": 0.38, "S 3p": 0.24}}, "structure": {"cell": {"a": 4.69, "b": 3.342, "c": 5.782, "beta": 91.07}, "sites": [["Ni", "1a", 0, 0, 0], ["Co", "1f", 0, 0.5, 0.5], ["S", "2m", 0.2463, 0, 0.3425], ["S", "2n", 0.2392, 0.5, 0.8342]], "relaxed_in": "r²SCAN+rVV10", "starting_structure": "a guess, made by putting other elements into another crystal's structure, and relaxing or resizing it with learned potentials"}, "ground_state": {"method": "r²SCAN+rVV10", "program": "our DFT code", "energy_above_hull_meV_per_atom": 97, "magnetic_order": "none"}, "notes_on_the_results": {"notes": ["Within 1.5 eV of the Fermi level the density of states, per eV and atom and averaged over about 0.1 eV, is highest (1.28) at −0.95 eV. Within 1.5 eV of the Fermi level it is lowest (0.19) at +0.55 eV.", "The remaining notes are on the crystal's structure and ground state.", "Another structure of this formula, one from the Materials Project in space group P2_1/c, lies 90 meV per atom below the crystal."]}, "run_times": {"this_property": ["Our DFT code, r²SCAN+rVV10 single point with density of states (6 atoms, 528 k-points, 3,360-point k-mesh for the density of states): 19 s on 16 vCPUs (AMD EPYC)."]}}